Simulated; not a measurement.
{"formula": "Y3Ga3AlGe2", "space_group": "P-62m", "property": "relaxed structure and formation energy", "method": {"name": "r²SCAN", "program": "dft", "known_error": "On alloys and other crystals with few anions or none in our tests, it missed measured formation enthalpies by 0.05 eV per atom and volumes by 1.5% on average. Its competing phases and elements may have used any of our builds. Put on one zero, their energies agreed within 0.13 meV per atom in nine of ten, but about one magnetic run in fifty ended in another state."}, "notes": ["A learned potential took the relaxation's first steps, and DFT finished it. No distortion of lower symmetry was looked for, except any that an order of spins or orbitals brings, so the crystal may be unstable against one.", "The hull is built from a list of measured and predicted phases of these elements, in the same method. Most of those were relaxed by a learned potential and then loosely by DFT, which in a few left the potential's cell as it was.", "In our tests the cohesive energies of 22 transition metals missed by 0.4 eV per atom on average, and a compound carries its elements' errors in proportion.", "The states at the Fermi level are averaged over about 0.1 eV.", "Our list of phases has no other structure of this formula, so none was compared."], "values": {"formation_energy_eV_per_atom": -0.632, "energy_above_hull_meV_per_atom": 120, "cohesive_energy_eV_per_atom": 4.21, "band_gap_eV": 0.0, "states_at_fermi_level_per_eV_per_atom": 0.36, "unenhanced_sommerfeld_coefficient_mJ_per_K2_per_mol_of_atoms": 0.85, "density_g_per_cm3": 5.89, "volume_Å3_per_atom": 20.29, "magnetic_order": "none", "dimensions_of_bonding": 3, "is_polar": false, "nearest_neighbours_Å": {"Ga–Al": 2.71, "Ga–Ge": 2.75, "Y–Al": 2.9}, "neighbours": {"Y": "1 Al at 2.90 Å, 4 Ge at 2.99 Å and 6 Ga (2 at 3.24 and 4 at 3.26 Å)", "Ga": "2 Al at 2.71 Å, 2 Ge at 2.75 Å, 2 Ga at 3.05 Å and 6 Y (2 at 3.24 and 4 at 3.26 Å)", "Al": "6 Ga at 2.71 Å and 3 Y at 2.90 Å", "Ge": "3 Ga at 2.75 Å and 6 Y at 2.99 Å"}, "shortest_distances_of_other_pairs_Å": {"Y–Y": 3.77}, "lowest_mixture_of_other_formulas": [{"formula": "YGa2", "space_group": "P6/mmm", "share_of_atoms": 0.5, "formation_energy_eV_per_atom": -0.773, "structure_is_from": "the Materials Project"}, {"formula": "Y3Al2Ge4", "space_group": "C2/m", "share_of_atoms": 0.5, "formation_energy_eV_per_atom": -0.73, "structure_is_from": "Alexandria"}], "energy_above_that_mixture_meV_per_atom": 120}, "structure": {"cell": {"a": 7.163, "c": 4.109}, "sites": [["Y", "3f", 0.4042, 0, 0], ["Ga", "3g", 0.7541, 0, 0.5], ["Al", "1a", 0, 0, 0], ["Ge", "2d", "1/3", "2/3", 0.5]], "relaxed_in": "r²SCAN", "before_relaxation": {"source": "a calculated one from the Alexandria database", "space_group": "P-62m", "cell": {"a": 7.238, "c": 4.103}, "sites": [["Y", "3f", 0.3998, 0, 0], ["Ga", "3g", 0.7492, 0, 0.5], ["Al", "1a", 0, 0, 0], ["Ge", "2d", "1/3", "2/3", 0.5]]}}, "notes_on_the_results": {"notes": ["The formation energy is relative to hcp Y (ferromagnetic in r²SCAN, unlike the real metal; the moments lower that metal by about 40 meV per Y atom), α-Ga, fcc Al and diamond Ge.", "No lower state came from starting with parallel or opposed spins."]}, "run_times": {"relaxation_and_ground_state": ["The learned potential PET-MAD, first guess at the structure, which DFT may not use (9 atoms): 10 s on 4 vCPUs (AMD EPYC).", "r²SCAN single point, 11 runs: from 9 s (9 atoms, 225 k-points, light settings) to 24 s (18 atoms, 5×5×5 k-mesh, spin-polarised, light settings) on 4 vCPUs (AMD EPYC), summing to 2.7 min.", "r²SCAN single point, 3 runs (18 atoms, spin-polarised, light settings): from 17 s to 18 s (both of those: 180 k-points) on 16 vCPUs (AMD EPYC), summing to 53 s.", "r²SCAN relaxation (9 atoms, 243 k-points, 5 steps): 22 s on 4 vCPUs (AMD EPYC).", "r²SCAN single point with band energies (9 atoms, 360 k-points, bands at 120 k-points): 12 s on 16 vCPUs (AMD EPYC).", "Together these used 30 vCPU-minutes."]}}